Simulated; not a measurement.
{"title": "CH₂F₂ breaking its C–F bond, on bare tetragonal SrTiO₃(001), TiO₂-ended", "sort": "an etchant's dissociation", "process": "chemical etching, by neutral molecules or atoms in a vacuum, with no ions, light or solvent", "equation": "the surface + CH₂F₂(g) → CH₂F (on 1 O and 1 Ti) + F (on 1 Ti)", "notation": "A star marks an atom that is bound to the rest of the solid, a dot a dangling bond, and (g) one molecule or atom in the gas.", "surface": "bare tetragonal SrTiO₃(001), TiO₂-ended.", "molecules": ["CH₂F₂, difluoromethane"], "series": [{"series": "A molecule breaks one of its bonds on a bare surface (the surface: bare tetragonal SrTiO₃(001), TiO₂-ended)", "what_changes": "the etchant", "here": "CH₂F₂"}, {"series": "A molecule breaks one of its bonds on a bare surface (the etchant: CH₂F₂)", "what_changes": "the surface and its site", "here": "bare tetragonal SrTiO₃(001), TiO₂-ended"}], "method": {"slab": "The slab was cut from the bulk crystal, with 5 planes, of which the lowest 2 are held. Its back is bare and relaxed. For this record DFT relaxed all but the 40 held atoms of the slab's 104 (Sr₁₆Ti₂₄O₆₄), in a periodic cell of 11.00 by 11.00 Å at 90° (1.21 nm²) that is 25 Å high.", "dft": "Plane-wave PAW DFT, with a cutoff of 570 eV (around which the plane waves fade out), a 2×2 mesh of k-points shifted from Γ by 0.5 and 0.5 of a step, Gaussian smearing of 0.01 eV and a dipole correction. Each gas is one molecule in a box, at the same cutoff. Structures were converged on r²SCAN+rVV10's own forces, to 0.03 eV/Å unless a doubt says otherwise, by our optimiser, in which a learned potential only chooses the next point. Each energy is then a single point with a search for lower electronic states, magnetic ones included. The values in HSE06-D3(BJ), rev-vdW-DF2, RPBE and ωB97M-V are such single points on r²SCAN+rVV10's structures, and not those methods' own minima or saddles. RPBE has no dispersion term, so can put a state that dispersion binds, as it does a large adsorbed molecule, far too high.", "search": "Paths were searched with the potential PET-MAD (PET-MAD-S 1.6, learned from r²SCAN without spin), with D3(BJ) added. From 2 choices of reacting atoms it relaxed 134 poses with the bonds half made, tried to climb from 19 of them to saddles, and drove the bonds from 10 other starts, and found 22 paths, repeats included. 5 of the lowest paths were then tried in DFT. The record gives one that runs downhill from the gas if there is one, and otherwise the lowest, preferring those without side reactions. Each saddle has a negative curvature in DFT, and was followed down on both sides. A lower path, or another reaction altogether, may exist. Any barrier between the gas and the path's start wasn't searched for in DFT. Beside those counts, a second search from 27 new starts, with another learned potential, offered DFT no further path. The lowest product was sought from poses of the whole gas, and then by 425 relaxations in another learned potential, with the fragments set down at random sites or as in like cases' products. DFT relaxed 3 of the forms that those searches gave. The times that are listed leave out those searches' runs on the potentials.", "zero_point_terms": "They are harmonic, from the vibrations of 15 atoms at and around the reacting bonds, with all the others held.", "warnings": "The optimiser's points go through the program's interface for dynamics, which can warn of a trajectory's energy whenever the search jumps to an unrelated structure. A real change of electronic state at a given structure shows against its single point, and is then listed as a doubt."}, "known_errors": ["This sort of step hasn't been checked against measurements. Where 17 saddles from the same search were set against experiments, mostly for small molecules on silicon and metals, r²SCAN+rVV10's energy from the gas was off by 0.38 eV on average (70% of their mean size), and too low in 16.", "In a random 44 steps with a whole barrier, a harder search from another seed moved that by a mean 0.04 eV (3%), and lowered no highest saddle by over 0.05 eV, but in two it found only a barrier 0.3 or 0.5 eV (5 or 48%) higher. Of eight with a partial or stray path, it lowered one by 1.05 eV (75% of those barriers' mean). Of 11 with no barrier, it gave a saddle in one. ", "Energies are electronic ones, extrapolated to no smearing, with no zero-point, thermal or entropy terms and no spin–orbit coupling. They hold for this slab and coverage, and the slab's size wasn't varied for this case.", "The usual search tries only some starts, at nearby pairs of sites, so for a dissociation it can miss a much easier route, such as an attack from another side or by a farther atom."], "doubts": ["This slab is the plain cut of the crystal's low-temperature form, and leaves out any reconstruction of the real face."], "reacting_bonds": {"mechanism_searched": "One C–F bond parts. The halves were drawn towards open atoms of the surface, but are free to end anywhere, or to part further.", "site_and_mechanism": "with F drawn to Ti and C to O", "bonds_to_break": ["F108–C105"], "pairs_that_the_search_drew_together": ["Ti81–F108", "O89–C105"]}, "outcome": "One saddle was found on the path. The lowest product found with no other bond of the gas parted is another form of CH₂F (on 1 O and 1 Ti) + F (on 1 Ti).", "values": [{"quantity": "barrier", "definition": "The energy of the saddle less that of the path's start.", "eV": {"r²SCAN+rVV10": 1.32, "HSE06-D3(BJ)": 1.49, "rev-vdW-DF2": 1.19, "RPBE": 1.27, "ωB97M-V": 1.49}, "agreement": "The slab's 4 methods with dispersion span 0.30 eV, or 23% of r²SCAN+rVV10's value.", "zero_point_term_to_add_eV": {"r²SCAN+rVV10": -0.06}}, {"quantity": "saddle's energy from the gas", "definition": "The energy of the saddle less that of the reactants apart. It's negative where the saddle lies below the gas's level.", "eV": {"r²SCAN+rVV10": 0.63, "HSE06-D3(BJ)": 0.92, "rev-vdW-DF2": 0.68, "RPBE": 1.38, "ωB97M-V": 0.81}, "agreement": "The slab's 4 methods with dispersion agree on the sign, and span 0.29 eV, or 46% of r²SCAN+rVV10's value. RPBE, without dispersion, has the same sign as r²SCAN+rVV10.", "zero_point_term_to_add_eV": {"r²SCAN+rVV10": -0.01}}, {"quantity": "reverse barrier", "definition": "The energy of the saddle less that of the path's end.", "eV": {"r²SCAN+rVV10": 2.92, "HSE06-D3(BJ)": 3.16, "rev-vdW-DF2": 2.73, "RPBE": 2.78, "ωB97M-V": 3.17}, "agreement": "The slab's 4 methods with dispersion span 0.44 eV, or 15% of r²SCAN+rVV10's value.", "zero_point_term_to_add_eV": {"r²SCAN+rVV10": -0.05}}, {"quantity": "largest rise", "definition": "Each method's own largest rise from one state to a later one, between the reactants and the products, among the states that it calculated. In r²SCAN+rVV10 it's from the path's start to the saddle.", "eV": {"r²SCAN+rVV10": 1.32, "HSE06-D3(BJ)": 1.49, "rev-vdW-DF2": 1.19, "RPBE": 1.38, "ωB97M-V": 1.49}, "agreement": "The slab's 4 methods with dispersion span 0.30 eV, or 23% of r²SCAN+rVV10's value.", "zero_point_term_to_add_eV": {"r²SCAN+rVV10": -0.06}}, {"quantity": "adsorption energy", "definition": "The energy of the path's start less that of the reactants apart. It's negative where the gas binds, before it reacts. Only places near the reacting sites were searched.", "eV": {"r²SCAN+rVV10": -0.69, "HSE06-D3(BJ)": -0.56, "rev-vdW-DF2": -0.51, "RPBE": 0.11, "ωB97M-V": -0.68}, "agreement": "The slab's 4 methods with dispersion agree on the sign, and span 0.18 eV, or 26% of r²SCAN+rVV10's value. RPBE, without dispersion, has the opposite sign to r²SCAN+rVV10.", "zero_point_term_to_add_eV": {"r²SCAN+rVV10": 0.05}}, {"quantity": "reaction energy", "definition": "The energy of the path's end less that of the reactants apart. It's negative where the step releases energy. The product is the minimum in which this path ends, and may not be the lowest.", "eV": {"r²SCAN+rVV10": -2.29, "HSE06-D3(BJ)": -2.23, "rev-vdW-DF2": -2.04, "RPBE": -1.4, "ωB97M-V": -2.36}, "agreement": "The slab's 4 methods with dispersion agree on the sign, and span 0.32 eV, or 14% of r²SCAN+rVV10's value. RPBE, without dispersion, has the same sign as r²SCAN+rVV10.", "zero_point_term_to_add_eV": {"r²SCAN+rVV10": 0.04}}, {"quantity": "reaction energy to the lowest product found", "definition": "The energy of the same bond's splitting, to the lowest product of a separate search over sites and conformers, which a learned potential proposed and DFT relaxed. No path to that product was calculated. This case's series take this value. In it C105 is bonded to H106, H107, O89 and F109; F108 is bonded to Ti81. r²SCAN+rVV10 chose that product, and in RPBE the record's other one is lower.", "eV": {"r²SCAN+rVV10": -2.31, "HSE06-D3(BJ)": -2.25, "rev-vdW-DF2": -2.02, "RPBE": -1.28, "ωB97M-V": -2.38}, "agreement": "The slab's 4 methods with dispersion agree on the sign, and span 0.36 eV, or 16% of r²SCAN+rVV10's value. RPBE, without dispersion, has the same sign as r²SCAN+rVV10."}], "rate_constants": {"about": "log₁₀ of rates in s⁻¹ over one saddle at one site, by harmonic transition-state theory. Each takes its method's energies, and r²SCAN+rVV10's quantum vibrations of the atoms that the zero-point terms cover, with those under 50 cm⁻¹ raised to that. The spread is that of the methods with dispersion. It isn't the whole error, since tunnelling, other paths, anharmonic motion and the other atoms' entropy are left out. None is given where a barrier is too low for the theory, or from a molecule that the method binds by under 3kT. They haven't been checked against measurements, and aren't rates of growth or etching.", "tables": [{"of": "From the gas over the saddle. It's for a free site and an ideal gas at 1 Torr, and holds while adsorbed molecules mostly desorb again. None is given where they would mostly fill the site.", "rates": [{"celsius": 25, "log10_per_second": {"r²SCAN+rVV10": -10.0, "HSE06-D3(BJ)": -15.0, "rev-vdW-DF2": -10.9, "RPBE": -22.8, "ωB97M-V": -13.1}, "spread_in_decades": 5.0}, {"celsius": 250, "log10_per_second": {"r²SCAN+rVV10": -5.2, "HSE06-D3(BJ)": -8.1, "rev-vdW-DF2": -5.8, "RPBE": -12.5, "ωB97M-V": -7.0}, "spread_in_decades": 2.9}, {"celsius": 600, "log10_per_second": {"r²SCAN+rVV10": -2.5, "HSE06-D3(BJ)": -4.2, "rev-vdW-DF2": -2.8, "RPBE": -6.8, "ωB97M-V": -3.5}, "spread_in_decades": 1.7}]}, {"of": "From the path's start over the saddle. The molecule can desorb instead, so this doesn't rank gases by how readily they react.", "rates": [{"celsius": 25, "log10_per_second": {"r²SCAN+rVV10": -9.2, "HSE06-D3(BJ)": -11.9, "rev-vdW-DF2": -7.0, "RPBE": null, "ωB97M-V": -12.0}, "spread_in_decades": 5.0}, {"celsius": 250, "log10_per_second": {"r²SCAN+rVV10": 0.1, "HSE06-D3(BJ)": -1.4, "rev-vdW-DF2": 1.4, "RPBE": null, "ωB97M-V": -1.5}, "spread_in_decades": 2.9}, {"celsius": 600, "log10_per_second": {"r²SCAN+rVV10": 5.1, "HSE06-D3(BJ)": 4.2, "rev-vdW-DF2": 5.9, "RPBE": null, "ωB97M-V": 4.2}, "spread_in_decades": 1.7}]}, {"of": "Backwards from the path's end over the saddle.", "rates": [{"celsius": 25, "log10_per_second": {"r²SCAN+rVV10": -36.0, "HSE06-D3(BJ)": -40.0, "rev-vdW-DF2": -32.7, "RPBE": -33.7, "ωB97M-V": -40.3}, "spread_in_decades": 7.6}, {"celsius": 250, "log10_per_second": {"r²SCAN+rVV10": -15.0, "HSE06-D3(BJ)": -17.2, "rev-vdW-DF2": -13.1, "RPBE": -13.6, "ωB97M-V": -17.4}, "spread_in_decades": 4.3}, {"celsius": 600, "log10_per_second": {"r²SCAN+rVV10": -3.7, "HSE06-D3(BJ)": -5.1, "rev-vdW-DF2": -2.6, "RPBE": -2.9, "ωB97M-V": -5.2}, "spread_in_decades": 2.6}]}]}, "states": {"about": "All of these are r²SCAN+rVV10's, unless a key names another method. An atom's number is its place in the cell, and a bonded neighbour is any atom within about 1.3 times the sum of the covalent radii, which at a saddle can be a mere contact. Energies count from the surface before the step, with any arriving gas far away. An imaginary wavenumber is from DFT's curvature along a direction that the optimiser's model gave, so its size is a lower limit. Stiff vibrations are the harmonic ones above 1300 cm⁻¹, of the atoms around the reacting bonds alone. A slab's gap and edges are those of the whole thin slab at its k-points, surface states and underside included, so they aren't the material's own. Those points omit Γ, so they can overstate even the slab's gap, and serve only to compare states. Where a molecule has no bound empty level, its LUMO is a state of its box. The dipole is the whole cell's, and is positive where its positive end is on top.", "in_order": [{"state": "the surface before the step", "is": "a minimum", "bonded_neighbours_Å": {"Ti81": "O89 1.85, O77 1.85, O101 1.86, O97 2.04, O93 2.05", "O89": "Ti81 1.85, Ti85 2.05, Sr65 2.65, Sr69 2.70"}, "bader_charges_e": {"Ti81": 2.29, "O89": -1.25}, "gap_eV": {"r²SCAN+rVV10": 1.88, "HSE06-D3(BJ)": 3.03}, "band_edges_from_the_vacuum_eV": {"r²SCAN+rVV10": {"highest_filled": -5.64, "lowest_empty": -3.76}, "HSE06-D3(BJ)": {"highest_filled": -6.31, "lowest_empty": -3.28}}, "dipole_e_Å": 0.0}, {"state": "the arriving gas", "is": "a molecule of CH₂F₂", "lengths_Å": {"F108–C105": 1.36}, "stiff_vibrations_per_cm": [1451, 1527, 3032, 3103], "bonded_neighbours_Å": {"C105": "H107 1.09, H106 1.09, F108 1.36, F109 1.36", "F108": "C105 1.36"}, "bader_charges_e": {"C105": 1.25, "F108": -0.67}, "homo_lumo_gap_eV": {"r²SCAN+rVV10": 8.46, "HSE06-D3(BJ)": 9.2}}, {"state": "the path's start", "is": "a minimum", "energy_eV": -0.69, "lengths_Å": {"F108–C105": 1.39, "Ti81–F108": 2.41, "O89–C105": 3.16}, "stiff_vibrations_per_cm": [1440, 1509, 3072, 3166], "bonded_neighbours_Å": {"Ti81": "O101 1.85, O89 1.86, O77 1.88, O93 2.04, O97 2.07, F108 2.41", "O89": "Ti81 1.86, Ti85 2.05, Sr65 2.67, Sr69 2.71", "C105": "H107 1.09, H106 1.09, F109 1.38, F108 1.39", "F108": "C105 1.39, Ti81 2.41"}, "bader_charges_e": {"Ti81": 2.31, "O89": -1.25, "C105": 1.13, "F108": -0.68, "sum over the atoms from the gas": -0.02}, "gap_eV": {"r²SCAN+rVV10": 1.89, "HSE06-D3(BJ)": 3.04}, "dipole_e_Å": 0.23, "other_bonds_since_the_reactants": "Ti87–F109 formed"}, {"state": "the saddle", "is": "a saddle", "energy_eV": 0.63, "lengths_Å": {"F108–C105": 2.02, "Ti81–F108": 1.94, "O89–C105": 2.59}, "imaginary_wavenumber_per_cm": 372, "stiff_vibrations_per_cm": [1450, 3151, 3371], "bonded_neighbours_Å": {"Ti81": "O101 1.84, O89 1.86, O93 2.07, O77 2.08, O97 2.13, F108 1.94", "O89": "Ti81 1.86, Ti85 2.10, Sr69 2.52, Sr65 2.57", "C105": "H106 1.07, H107 1.08, F109 1.29", "F108": "Ti81 1.94"}, "bader_charges_e": {"Ti81": 2.35, "O89": -1.25, "C105": 0.89, "F108": -0.66, "sum over the atoms from the gas": -0.06}, "gap_eV": {"r²SCAN+rVV10": 1.89, "HSE06-D3(BJ)": 3.04}, "dipole_e_Å": -0.02}, {"state": "the path's end", "is": "a minimum", "energy_eV": -2.29, "lengths_Å": {"F108–C105": 3.84, "Ti81–F108": 1.78, "O89–C105": 3.06}, "stiff_vibrations_per_cm": [1400, 1519, 3005, 3085], "bonded_neighbours_Å": {"Ti81": "F108 1.78, O89 1.87, O101 1.89, O97 2.09, O93 2.12, O77 2.21", "O89": "Ti81 1.87, Ti85 2.02, Sr69 2.61, Sr65 2.63", "C105": "H106 1.09, H107 1.10, O102 1.35, F109 1.48", "F108": "Ti81 1.78"}, "bader_charges_e": {"Ti81": 2.38, "O89": -1.25, "C105": 1.09, "F108": -0.65, "sum over the atoms from the gas": -0.1}, "gap_eV": {"r²SCAN+rVV10": 1.88, "HSE06-D3(BJ)": 3.05}, "dipole_e_Å": -0.17, "other_bonds_since_the_reactants": "Ti82–F109 and O102–C105 formed, and Ti82–O102 parted"}]}, "structures": {"about": "Positions in Å of the reacting groups and the atoms that hold them, with the vacuum along +z. The minima and saddles are r²SCAN+rVV10's. The slab is periodic in its plane, so two bonded atoms may be printed a cell apart.", "the path's start": "Sr65 2.73 -0.01 11.93; Sr69 -0.02 2.73 11.95; O77 2.70 2.81 11.85; Ti81 2.67 2.77 13.72; Ti82 2.68 -2.76 13.70; Ti85 -0.07 -0.01 13.69; Ti87 5.43 0.00 13.71; O89 1.42 1.39 13.80; O93 4.19 4.12 13.77; O97 4.16 1.35 13.58; O101 1.44 4.14 13.82; O102 1.45 -1.35 13.85; C105 3.40 0.77 16.19; H106 2.88 0.22 15.41; H107 3.10 0.56 17.22; F108 3.20 2.12 15.98; F109 4.75 0.52 16.09", "the saddle": "Sr65 2.75 0.04 11.91; Sr69 0.01 2.73 11.95; O77 2.78 2.84 11.83; Ti81 2.64 2.78 13.90; Ti82 2.69 -2.76 13.73; Ti85 -0.08 -0.06 13.67; Ti87 5.47 0.00 13.67; O89 1.40 1.43 13.60; O93 4.19 4.15 13.79; O97 4.19 1.34 13.66; O101 1.44 4.17 13.82; O102 1.50 -1.26 14.18; C105 2.35 0.28 15.72; H106 3.01 0.27 14.87; H107 1.34 0.62 15.80; F108 2.75 2.26 15.77; F109 2.81 -0.27 16.79", "the path's end": "Sr65 2.74 0.03 11.97; Sr69 0.05 2.76 11.94; O77 2.75 2.76 11.81; Ti81 2.64 2.75 14.02; Ti82 2.83 -2.94 13.75; Ti85 -0.15 0.06 13.68; Ti87 5.43 -0.01 13.68; O89 1.36 1.41 13.74; O93 4.20 4.15 13.72; O97 4.16 1.34 13.73; O101 1.42 4.16 13.74; O102 1.45 -1.21 14.27; C105 1.96 -1.03 15.50; H106 2.74 -0.27 15.57; H107 1.21 -0.96 16.30; F108 2.77 2.71 15.80; F109 2.67 -2.30 15.81"}, "run_times": ["search for the step's paths with the learned potential PET-MAD and D3(BJ) (109 atoms): 3,253 s on 16 vCPUs (AMD EPYC).", "starts for a second search with the learned potential PET-MAD and D3(BJ) (109 atoms): 453 s on 8 vCPUs (AMD EPYC).", "searches for saddles and their ends with a learned potential, and not DFT (109 atoms): 27 s on one shared H100.", "r²SCAN+rVV10 relaxation, with the learned potential PET-MAD choosing the steps, 7 runs (104 to 109 atoms): 104 to 288 s each on 16 vCPUs (AMD EPYC, AMD EPYC 9755, Intel Xeon, Intel Xeon 6975P-C).", "r²SCAN+rVV10 single point, with a search for lower electronic states, 10 runs (104 to 109 atoms): 248 to 1,021 s each on 16 vCPUs (AMD EPYC, AMD EPYC 9755, Intel Xeon, Intel Xeon 6975P-C).", "r²SCAN+rVV10 relaxation of a molecule in the DFT code, with the learned potential PET-MAD choosing the steps (5 atoms): 29 s on 8 vCPUs (AMD EPYC).", "r²SCAN+rVV10 single point of a molecule in the DFT code, with a search for lower electronic states (5 atoms): 26 s on 8 vCPUs (AMD EPYC).", "r²SCAN+rVV10 search for saddles and their ends in the DFT code, with the learned potential PET-MAD choosing the steps (109 atoms): 1,815 s on 16 vCPUs (AMD EPYC).", "rev-vdW-DF2 single point, with a search for lower electronic states, 2 runs (104 to 109 atoms): 142 to 219 s each on 16 vCPUs (AMD EPYC, AMD EPYC 9755).", "RPBE single point, with a search for lower electronic states, 2 runs (104 to 109 atoms): 111 to 173 s each on 16 vCPUs (AMD EPYC, Intel Xeon 6975P-C).", "HSE06-D3(BJ) single point, with a search for lower electronic states (109 atoms): 35 s on one H100.", "ωB97M-V single point, with a search for lower electronic states (109 atoms): 85 s on one H100.", "rev-vdW-DF2 single point of a molecule in the DFT code, with a search for lower electronic states (5 atoms): 11 s on 8 vCPUs (AMD EPYC).", "RPBE single point of a molecule in the DFT code, with a search for lower electronic states (5 atoms): 7 s on 8 vCPUs (AMD EPYC).", "HSE06-D3(BJ) single point of a molecule in the DFT code, with a search for lower electronic states (5 atoms): 12 s on 8 vCPUs (AMD EPYC).", "ωB97M-V single point of a molecule in the DFT code, with a search for lower electronic states (5 atoms): 35 s on 8 vCPUs (AMD EPYC).", "HSE06-D3(BJ) single point, with a search for lower electronic states (104 atoms): 1,030 s on 16 vCPUs (Intel Xeon).", "ωB97M-V single point, with a search for lower electronic states (104 atoms): 4,583 s on 16 vCPUs (Intel Xeon).", "rev-vdW-DF2 single points on 3 structures in the DFT code, with a search for lower electronic states (109 atoms): 1,242 s on 16 vCPUs (Intel Xeon).", "RPBE single points on 3 structures in the DFT code, with a search for lower electronic states (109 atoms): 444 s on 16 vCPUs (Intel Xeon 6975P-C).", "HSE06-D3(BJ) single points on 3 structures in the DFT code, with a search for lower electronic states (109 atoms): 113 s on one H100.", "ωB97M-V single points on 3 structures in the DFT code, with a search for lower electronic states (109 atoms): 258 s on one H100.", "r²SCAN+rVV10 force constants by finite differences in the DFT code, 4 runs (104 to 109 atoms): 1,972 to 3,139 s each on 16 vCPUs (AMD EPYC 9755, Intel Xeon 6975P-C, Intel Xeon Platinum 8375C).", "r²SCAN+rVV10 force constants by finite differences in the DFT code (5 atoms): 101 s on 8 vCPUs (AMD EPYC)."]}